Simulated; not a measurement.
{"formula": "NaHCl2", "space_group": "R-3m", "property": "electric field gradients and quadrupole couplings", "method": {"name": "r²SCAN", "program": "dft", "known_error": "In our tests on 74 crystals, 83 quadrupole couplings of various elements lay typically 10% from the measured ones, and within 25% four times in five, though small ones can be far off."}, "notes": ["The gradients are for atoms at rest. Vzz is the tensor's principal value of largest size. A coupling is the size of eQVzz/h, for the isotope's tabulated quadrupole moment Q (Stone, IAEA, INDC(NDS)-0833, 2021).", "Our tests had no ²H.", "The remaining notes are on the crystal's structure and ground state.", "The gap of a halide in r²SCAN is typically 25 to 35% too narrow, by our tests."], "structure": {"cell": {"a": 4.22, "c": 17.721}, "sites": [["Na", "3a", 0, 0, 0], ["H", "3b", 0, 0, 0.5], ["Cl", "6c", 0, 0, 0.4125]], "relaxed_in": "r²SCAN", "starting_structure": "a calculated one from the Alexandria database"}, "values": {"sites": {"Na": {"Vzz_1e21_V_per_m2": 0.171, "asymmetry": 0.0, "isotope": "23Na", "quadrupole_coupling_size_MHz": 0.431, "highest_NQR_line_MHz": 0.215}, "H": {"Vzz_1e21_V_per_m2": 0.59, "asymmetry": 0.0, "isotope": "2H", "quadrupole_coupling_size_MHz": 0.041, "highest_NQR_line_MHz": 0.03}, "Cl": {"Vzz_1e21_V_per_m2": 13.1, "asymmetry": 0.0, "Vzz_axis": "along c (towards a neighbouring H)", "isotope": "35Cl", "quadrupole_coupling_size_MHz": 25.9, "highest_NQR_line_MHz": 13.0}}}, "ground_state": {"method": "r²SCAN", "program": "dft", "energy_above_hull_meV_per_atom": 28, "magnetic_order": "none"}, "notes_on_the_results": {"notes": ["By Löwdin's projections, Cl's p orbital along the axis of Vzz holds 1.65 electrons, and the two across it 1.96 each on average. These counts move charge from anions to cations, so they compare only between sites with like neighbours, and to about 0.03 electron. In our tests such counts followed large changes of a gradient, but not always those of about 10%."]}, "run_times": {"this_property": ["r²SCAN single point with electric field gradients (4 atoms, 500 k-points): 6 s on 4 vCPUs (Intel Xeon).", "r²SCAN single point (4 atoms, 500 k-points): 7 s on 4 vCPUs (Intel Xeon).", "Together these used 52 vCPU-seconds."]}}